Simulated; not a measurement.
{"material": "amorphous In₆₆Al₃₄ oxide", "nominal_atomic_percent": {"Al": 13.6, "In": 26.4, "O": 60.0}, "how_its_cells_were_made": "The learned potential PET-MAD-S 1.6 cooled 6 melts of about 100 atoms (starting temperature 3400 to 3700 K) at 74 to 81 K/ps, with its pressure corrected to DFT's, to 45% of their starting temperature, and then to 300 K in a few ps. VASP, in r²SCAN+rVV10 without spin, then relaxed each glass's atoms and volume at 0 K. Springs kept the hot anions from pairing. So fast a quench leaves more disorder than a real glass has, and the composition may really crystallise or unmix.", "cell": "Number 6 of 6. One cell's values scatter about the glass's.", "atoms_in_the_cell": {"Al": 14, "In": 26, "O": 60}, "structure": {"method": "A learned potential's quench, last relaxed in r²SCAN+rVV10 by our DFT code.", "cubic_cell_side_angstrom": 10.807, "positions_angstrom": {"Al": [[8.22, 8.46, 4.13], [10.7, 10.34, 9.14], [4.45, 8.24, 1.26], [2.2, 9.33, 3.61], [6.96, 3.06, 2.56], [1.62, 2.07, 8.13], [4.39, 1.14, 7.4], [8.16, 0.65, 9.43], [3.75, 4.08, 8.16], [2.45, 10.48, 10.22], [2.85, 3.79, 2.05], [3.21, 0.94, 2.19], [9.89, 1.65, 6.85], [5.47, 7.93, 3.97]], "In": [[10.41, 9.03, 1.27], [6.62, 10.66, 1.85], [5.3, 5.17, 1.24], [4.31, 5.11, 4.82], [1.15, 4.69, 6.22], [8.22, 3.92, 10.17], [6.15, 0.32, 4.98], [3.27, 7.21, 9.41], [7.39, 5.46, 4.31], [9.7, 3.07, 4.26], [5.53, 9.79, 9.58], [6.82, 3.1, 7.08], [9.1, 5.56, 7.37], [10.57, 7.3, 9.47], [10.79, 1.45, 0.98], [10.39, 6.49, 3.83], [1.96, 1.57, 4.87], [0.78, 7.95, 6.39], [9.89, 10.58, 4.09], [7.58, 7.43, 1.16], [2.13, 6.48, 1.67], [0.75, 4.41, 10.21], [5.18, 2.07, 10.55], [3.84, 8.62, 6.56], [6.32, 6.42, 8.64], [8.44, 9.22, 7.15]], "O": [[3.12, 8.36, 2.48], [8.39, 3.98, 3.01], [8.04, 7.29, 7.75], [6.93, 7.56, 4.9], [0.88, 3.37, 4.67], [7.44, 4.7, 8.25], [4.91, 2.74, 8.42], [0.29, 6.15, 7.49], [10.11, 2.98, 10.68], [9.83, 8.31, 4.99], [7.79, 2.28, 8.88], [0.06, 0.8, 5.59], [3.96, 6.66, 0.54], [6.76, 3.26, 0.79], [9.72, 5.33, 9.55], [1.48, 6.42, 10.26], [4.42, 5.5, 8.83], [2.98, 0.09, 3.71], [2.01, 0.75, 0.86], [8.5, 9.51, 2.62], [7.27, 10.19, 8.51], [5.65, 7.15, 2.4], [0.89, 9.33, 10.34], [6.89, 1.44, 3.23], [10.39, 8.88, 8.03], [8.03, 10.07, 5.25], [1.36, 4.4, 1.39], [5.68, 9.64, 3.58], [6.14, 4.8, 5.85], [0.25, 7.14, 2.01], [6.86, 5.89, 10.73], [8.58, 2.41, 5.96], [4.3, 7.24, 5.06], [5.49, 1.88, 6.1], [3.6, 9.15, 10.65], [3.35, 5.23, 2.95], [0.62, 9.78, 2.91], [4.7, 0.73, 1.37], [2.09, 9.12, 5.33], [1.32, 0.61, 9.04], [10.06, 1.49, 2.89], [2.74, 1.6, 6.84], [5.84, 4.35, 3.15], [4.86, 10.37, 6.62], [2.87, 2.42, 3.06], [9.34, 5.17, 5.28], [1.28, 6.36, 4.95], [4.01, 3.57, 0.72], [3.21, 4.43, 6.49], [2.33, 8.11, 7.84], [9.53, 0.44, 8.05], [6.81, 0.6, 10.67], [9.61, 0.12, 10.55], [8.46, 6.89, 3.03], [2.26, 3.49, 8.98], [5.07, 8.08, 8.43], [0.21, 2.88, 7.43], [6.07, 8.89, 0.67], [9.13, 8.07, 10.79], [4.02, 0.47, 9.19]]}}, "density": {"method": "The volume that VASP's r²SCAN+rVV10 gave after the learned potential's quench.", "known_error": "It was 4% from the measured density (root mean square) in 45 oxide glasses and dense films.", "g_per_cm3": 5.69}, "thermal_conductivity": {"method": "Calculated by the harmonic theory of Allen and Feldman, in r²SCAN+rVV10 without spin, by our plane-wave PAW DFT code. That relaxed the cell's atoms again at its volume, to 0.003 eV/Å, and found its force constants by perturbation theory, at 500 eV and Γ. They were interpolated to 4×4×4 wavevectors, with the long-ranged forces of the Born charges. A mode's diffusivity sums its couplings to the others by the heat flux, and we gave that sum's delta function a Gaussian's standard deviation of 1.2 meV, which is four spacings of the lower half of the modes. The modes have Bose–Einstein statistics, and the structure is frozen at every temperature. Anharmonicity, the long free paths of sound waves, any electrons' heat and a film's interfaces are left out.", "known_error": "It usually reads low, and it failed its check on films. For about 55 bulk oxide glasses at room temperature, it gave a median 0.8 of the measured value, and 0.65 to 1.1 for eight in ten. About a quarter of those were measured as diffusivities, which we multiplied by our own heat capacities. For 19 oxide and nitride films the median was 0.8 too, but that range was 0.5 to 1.6, and it predicted the changes between one laboratory's films no better than assuming none. In–Zn and In–Ga–Zn oxides read 0.45 to 0.75, and no oxide of Hf or Zr could be checked. Other temperatures are nearly unchecked, and the cold values can be much lower still, as Si₃N₄'s was at 100 K.", "at_300_k_w_per_m_k": 0.75, "along_x_y_and_z_at_300_k_w_per_m_k": [0.8, 0.739, 0.71], "by_temperature_w_per_m_k": {"100 K": 0.395, "150 K": 0.531, "200 K": 0.629, "250 K": 0.7, "300 K": 0.75, "400 K": 0.813, "500 K": 0.847, "600 K": 0.868}}, "dielectric_response": {"method": "Perturbation theory in r²SCAN+rVV10 by our DFT code, on a shifted 2×2×2 mesh, with the ions' part from the harmonic modes at Γ. One soft mode can dominate that part in a cell.", "known_error": "These weren't themselves checked against measurements. In 356 oxide cells both constants were a median 2% above those of a method in VASP, whose static constant erred by about 25% against measured oxides. That one was 1.6 to 1.8 times too high for five of nine films with much La or Zr, and only 0.4 to 0.6 of the four highest measured constants, those of Nb₂O₅, SrTa₂O₆, LaLuO₃ and a bismuth borate.", "electronic_dielectric_constant": 3.82, "static_dielectric_constant": 11.7, "mean_born_charges_e": {"Al": 2.77, "In": 3.2, "O": -2.03}}, "run_times": ["r²SCAN+rVV10 relaxation, perturbation theory with a field and Allen–Feldman sums in our DFT code (100 atoms): 510 s on 16 vCPUs (AMD EPYC)."]}